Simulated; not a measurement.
{"formula": "Na3La2(BO3)3", "space_group": "Amm2", "property": "electric field gradients and quadrupole couplings", "method": {"name": "r²SCAN", "program": "dft", "known_error": "In our tests on 74 crystals, 83 quadrupole couplings of various elements lay typically 10% from the measured ones, and within 25% four times in five, though small ones can be far off."}, "notes": ["The gradients are for atoms at rest. Vzz is the tensor's principal value of largest size. A coupling is the size of eQVzz/h, for the isotope's tabulated quadrupole moment Q (Stone, IAEA, INDC(NDS)-0833, 2021). A site's number counts its element's sites in the structure's order.", "The remaining notes are on the crystal's structure and ground state.", "The gap in r²SCAN is typically 20 to 30% too narrow, by our tests."], "caution": "Some of these results are doubtful; see the notes after them.", "structure": {"cell": {"a": 5.145, "b": 11.321, "c": 7.293}, "sites": [["Na", "2a", 0, 0, 0], ["Na", "2a", 0, 0, 0.4152], ["Na", "2b", 0.5, 0, 0.664], ["La", "4e", 0.5, 0.2128, 0.2892], ["B", "2b", 0.5, 0, 0.0614], ["B", "4d", 0, 0.215, 0.6118], ["O", "2b", 0.5, 0, 0.252], ["O", "4d", 0, 0.1744, 0.1923], ["O", "4e", 0.5, 0.1048, 0.9691], ["O", "8f", 0.233, 0.1586, 0.5774]], "relaxed_in": "r²SCAN", "starting_structure": "a calculated one from the Materials Project"}, "values": {"sites": {"Na1": {"Vzz_1e21_V_per_m2": -1.42, "asymmetry": 0.13, "isotope": "23Na", "quadrupole_coupling_size_MHz": 3.57, "highest_NQR_line_MHz": 1.79}, "Na2": {"Vzz_1e21_V_per_m2": -1.24, "asymmetry": 0.1, "isotope": "23Na", "quadrupole_coupling_size_MHz": 3.11, "highest_NQR_line_MHz": 1.56}, "Na3": {"Vzz_1e21_V_per_m2": -1.24, "asymmetry": 0.64, "isotope": "23Na", "quadrupole_coupling_size_MHz": 3.12, "highest_NQR_line_MHz": 1.66}, "La": {"Vzz_1e21_V_per_m2": 11.1, "asymmetry": 0.58, "isotope": "139La", "quadrupole_coupling_size_MHz": 55.1, "highest_NQR_line_MHz": 11.4}, "B1": {"Vzz_1e21_V_per_m2": 2.56, "asymmetry": 0.1, "Vzz_axis": "along a", "isotope": "11B", "quadrupole_coupling_size_MHz": 2.52, "highest_NQR_line_MHz": 1.26}, "B2": {"Vzz_1e21_V_per_m2": 2.67, "asymmetry": 0.03, "Vzz_axis": "at 89° to its shortest bond (to O)", "isotope": "11B", "quadrupole_coupling_size_MHz": 2.62, "highest_NQR_line_MHz": 1.31}, "O1": {"Vzz_1e21_V_per_m2": -5.54, "asymmetry": 0.66, "isotope": "17O", "quadrupole_coupling_size_MHz": 3.43, "highest_NQR_line_MHz": 0.959}, "O2": {"Vzz_1e21_V_per_m2": -4.67, "asymmetry": 0.88, "isotope": "17O", "quadrupole_coupling_size_MHz": 2.89, "highest_NQR_line_MHz": 0.78}, "O3": {"Vzz_1e21_V_per_m2": -5.28, "asymmetry": 0.59, "isotope": "17O", "quadrupole_coupling_size_MHz": 3.27, "highest_NQR_line_MHz": 0.925}, "O4": {"Vzz_1e21_V_per_m2": -4.96, "asymmetry": 0.73, "isotope": "17O", "quadrupole_coupling_size_MHz": 3.07, "highest_NQR_line_MHz": 0.849}}}, "ground_state": {"method": "r²SCAN", "program": "dft", "energy_above_hull_meV_per_atom": 0, "magnetic_order": "none"}, "notes_on_the_results": {"notes": ["By Löwdin's projections, B1's p orbital along the axis of Vzz holds 0.62 electrons, and the two across it 0.66 each on average; B2's p orbital along the axis of Vzz holds 0.57 electrons, and the two across it 0.65 each on average. These counts move charge from anions to cations, so they compare only between sites with like neighbours, and to about 0.03 electron. In our tests an imbalance of under 0.2 electron followed the gradient poorly.", "Where the asymmetry is near 1, Vzz's sign and axis say little."]}, "run_times": {"this_property": ["r²SCAN single point with electric field gradients (17 atoms, 192 k-points): 18 s on 4 vCPUs (AMD EPYC).", "r²SCAN single point (17 atoms, 192 k-points): 27 s on 4 vCPUs (AMD EPYC).", "Together these used 3.0 vCPU-minutes."]}}